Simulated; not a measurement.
{"formula": "V8Ga2Al", "space_group": "C2/m", "property": "orbital make-up of the electronic states", "method": {"name": "r²SCAN, with Löwdin's projections of the states", "program": "our DFT code", "known_error": "In our tests on 61 crystals, our DFT code and VASP agreed within 0.05 eV on a centre and 1 point on a share nine times in ten, but another choice of orbitals often changes a share by 10 to 60% of itself, and typically moves a centre by 0.1 eV, or by 0.3 for an early metal's d and 0.7 for a metal's p."}, "notes": ["Our DFT code projects the states on free atoms' orbitals, made orthogonal by Löwdin's method, and our own script averages over energy, so counts and shares are approximate.", "A shell's centre is the mean energy of the middle 80% of its filled states, over all its element's atoms, and its marks are the means around their 10% and 90% points. Its count includes its share of the bonds, so a formally empty shell has one too.", "Energies are from the Fermi level, and states are counted down to −17 eV. A shell may have gaps between its marks, so its centre is a mean and needn't be a level. Weight in a distant band can pull a mark far out, and the centre too.", "Densities of states are of both spins, and are converged to about 5%, except beside narrow peaks and in dips. Those at the Fermi level are averaged over about 0.1 eV, so beside a steep edge they take in its tail.", "The rest of the states lies in shells that aren't named, such as most elements' outer s, or in no orbital, as between the atoms. Most metals' empty p shells aren't projected on, so their neighbours' counts and shares take in part of that weight.", "The remaining notes are on the crystal's structure and ground state.", "r²SCAN can give a metal moments that are too large, or that the real one lacks, and can choose the wrong order."], "structure": {"cell": {"a": 12.581, "b": 4.266, "c": 6.546, "beta": 119.4}, "sites": [["V", "4i", 0.0927, 0, 0.4525], ["V", "4i", 0.1792, 0, 0.8916], ["V", "4i", 0.3581, 0, 0.8139], ["V", "4i", 0.4641, 0, 0.2659], ["Ga", "4i", 0.2832, 0, 0.35], ["Al", "2a", 0, 0, 0]], "relaxed_in": "r²SCAN", "starting_structure": "a calculated one from the Alexandria database"}, "values": {"filled_shells": {"V 3d": {"electrons_per_atom": 3.9, "centre_eV": -1.57, "lower_mark_eV": -3.4, "upper_mark_eV": -0.4}, "Ga 4s": {"electrons_per_atom": 1.2, "centre_eV": -7.11, "lower_mark_eV": -8.8, "upper_mark_eV": -3.6}, "Ga 4p": {"electrons_per_atom": 2.7, "centre_eV": -2.88, "lower_mark_eV": -5.6, "upper_mark_eV": -0.8}, "Al 3p": {"electrons_per_atom": 2.5, "centre_eV": -2.83, "lower_mark_eV": -5.4, "upper_mark_eV": -0.9}}, "states_at_the_fermi_level_per_eV_per_atom": 0.53, "mean_states_per_eV_per_atom_in_ranges_from_the_fermi_level": {"−1.5 to 0 eV": 1.17, "−0.3 to 0 eV": 0.61, "0 to 0.3 eV": 0.71, "0 to 1.5 eV": 0.87}, "shares_at_the_fermi_level_percent": {"V 3d": 90, "Ga 4p": 3, "Al 3p": 1, "the rest": 6}, "states_at_the_fermi_level_per_eV_per_atom_of_its_element": {"V 3d": 0.66, "Ga 4s": 0.007, "Ga 4p": 0.078, "Al 3p": 0.083}}, "ground_state": {"method": "r²SCAN", "program": "our DFT code", "energy_above_hull_meV_per_atom": 63, "magnetic_order": "antiferromagnetic"}, "notes_on_the_results": {"notes": ["Within 1.5 eV of the Fermi level the density of states, per eV and atom and averaged over about 0.1 eV, is highest (1.56) at −1.25 eV. It stays above half of that from −2.28 to −0.28 eV, which reaches beyond those 1.5 eV. Within 1.5 eV of the Fermi level it is lowest (0.52) at −0.05 eV."]}, "run_times": {"this_property": ["Our DFT code, r²SCAN single point with density of states (22 atoms, 192 k-points, 960-point k-mesh for the density of states, spin-polarised): 2.5 min on 16 vCPUs (AMD EPYC)."]}}